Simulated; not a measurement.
{"formula": "Ac2NiScO6", "space_group": "C2/m", "property": "magnetic ground state among collinear orders", "method": {"name": "r²SCAN+U (U = 2.4 eV on Ni)", "program": "dft", "known_error": "On oxides and halides with a U in our tests, it told rightly whether a magnet has a net moment or is an antiferromagnet in 158 of 184, missed measured ordered moments by 0.3 μB on average, and gave an order to 10 of 11 that really have none."}, "notes": ["The moments are spins alone, and a site's is that within a sphere whose radius is about 0.4 of its atom's shortest bond.", "A label such as O2 counts that element's sites, in the structure's order.", "The values with spin–orbit coupling rest on a further run, with no atom moved and the spins started along c. All the others leave it out.", "In our tests on oxides, the gap in r²SCAN with a U missed measured ones by 0.5 eV on average, and was about as often too wide as too narrow."], "caution": "Some of these results are doubtful; see the notes after them.", "structure": {"cell": {"a": 9.907, "b": 5.543, "c": 5.613, "beta": 123.56}, "sites": [["Ni", "2a", 0, 0, 0], ["Sc", "2d", 0, 0.5, 0.5], ["Ac", "4i", 0.2526, 0, 0.7566], ["O", "4i", 0.2534, 0, 0.3098], ["O", "8j", 0.0299, 0.2404, 0.7921]], "relaxed_in": "r²SCAN+U (U = 2.4 eV on Ni)", "starting_structure": "a calculated one from the Alexandria database"}, "values": {"magnetic_order": "antiferromagnetic", "kind_of_order_is_decided_in_this_method": true, "net_moment_μB_per_formula_unit": 0.0, "site_moments_μB": {"Ni": [0.97, -0.97], "O2": [0.04, -0.04], "O1": [0.07, -0.07]}, "with_spin_orbit": {"sizes_of_spin_moments_μB": {"Ni": 0.97}}, "without_it_on_the_same_k_points": {"sizes_of_spin_moments_μB": {"Ni": 0.97}}, "list_of_orders": [{"order": "the ground state's order (spins opposed in none of the Ni–Ni pairs at 5.54 Å, none at 5.61 Å and half at 5.68 Å)", "energy_meV_per_magnetic_atom": -3.6}, {"order": "spins opposed in none of the Ni–Ni pairs at 5.54 Å, none at 5.61 Å and all at 5.68 Å", "energy_meV_per_magnetic_atom": -0.6}, {"order": "spins opposed in none of the Ni–Ni pairs at 5.54 Å, all at 5.61 Å and all at 5.68 Å", "energy_meV_per_magnetic_atom": -0.4}, {"order": "spins opposed in all of the Ni–Ni pairs at 5.54 Å, all at 5.61 Å and half at 5.68 Å", "energy_meV_per_magnetic_atom": -0.2}, {"order": "parallel spins", "energy_meV_per_magnetic_atom": 0}]}, "ground_state": {"method": "r²SCAN+U", "program": "dft", "energy_above_hull_meV_per_atom": 36}, "notes_on_the_results": {"notes": ["By their coarse meshes of k-points, the list's energies can be several meV off.", "The crystal's relaxation began in space group P2_1/c with 20 atoms in the primitive cell, and ended within 0.03 Å of the higher symmetry of space group C2/m.", "Spins are parallel out to 5.61 Å, and opposed in half of the Ni–Ni pairs at 5.68 Å and in half at 5.74 Å. The spins form (100) layers 4.1 Å apart, two up and two down.", "This is the lowest state found from nine collinear starts. The list's distances and energies, per Ni, are from rougher runs with fewer k-points, on the structure relaxed from parallel spins. With the two compared states relaxed and with the full k-points, this state lies 3.6 meV per Ni below parallel spins. The list leaves out further states, from +0.3 up.", "The electrons with a U may settle in several states, and this is the lowest that a search found in this cell."]}}